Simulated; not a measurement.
{"formula": "TaVCo", "space_group": "Amm2", "property": "electric field gradients and quadrupole couplings", "method": {"name": "r²SCAN", "program": "dft", "known_error": "In our tests on 74 crystals, none a known magnet or with a U, 83 quadrupole couplings lay typically 10% from the measured ones, but small ones can be far off, and in four salts with nearly degenerate d orbitals Fe's Mössbauer splittings were mostly 1.6 to 3 times too large."}, "notes": ["The gradients are for atoms at rest. Vzz is the tensor's principal value of largest size. A coupling is the size of eQVzz/h, for the isotope's tabulated quadrupole moment Q (Stone, IAEA, INDC(NDS)-0833, 2021). A site's number counts its element's sites in the structure's order.", "Spin–orbit coupling is left out, which can move the gradients at and beside Ta. In our tests it moved some heavy elements' by next to nothing, and Bi's in Bi₂Se₃ by over half.", "The gradients are those of the magnetic state, whose order, uneven filling of the orbitals or slight distortion can give a site a gradient or an asymmetry that the structure's symmetry forbids. Where it makes a site's atoms differ, the largest is given. An NQR line leaves out the hyperfine field of that order, which would split it.", "The remaining notes are on the crystal's structure and ground state.", "r²SCAN puts the magnetic metals Cr, Fe and Co too low in energy beside many of their compounds, so one that has been made can seem unstable, most of all where that element is among its competing phases.", "r²SCAN can give a metal moments that are too large, or that the real one lacks, and can choose the wrong order."], "values": {"sites": {"Ta1": {"Vzz_1e21_V_per_m2": -1.86, "asymmetry": 0.51, "isotope": "181Ta", "quadrupole_coupling_size_MHz": 142, "highest_NQR_line_MHz": 29.7}, "Ta2": {"Vzz_1e21_V_per_m2": -3.11, "asymmetry": 0.37, "isotope": "181Ta", "quadrupole_coupling_size_MHz": 239, "highest_NQR_line_MHz": 50.4}, "V1": {"Vzz_1e21_V_per_m2": 3.65, "asymmetry": 0.8, "Vzz_axis": "along c", "isotope": "51V", "quadrupole_coupling_size_MHz": 4.59, "highest_NQR_line_MHz": 0.917}, "V2": {"Vzz_1e21_V_per_m2": -1.09, "asymmetry": 0.68, "Vzz_axis": "along c", "isotope": "51V", "quadrupole_coupling_size_MHz": 1.37, "highest_NQR_line_MHz": 0.279}, "V3": {"Vzz_1e21_V_per_m2": 2.39, "asymmetry": 0.67, "Vzz_axis": "at 23° to its shortest bond (to V)", "isotope": "51V", "quadrupole_coupling_size_MHz": 3.0, "highest_NQR_line_MHz": 0.612}, "Co1": {"Vzz_1e21_V_per_m2": -2.49, "asymmetry": 0.79, "isotope": "59Co", "quadrupole_coupling_size_MHz": 25.3, "highest_NQR_line_MHz": 5.06}, "Co2": {"Vzz_1e21_V_per_m2": -1.87, "asymmetry": 0.49, "isotope": "59Co", "quadrupole_coupling_size_MHz": 19.0, "highest_NQR_line_MHz": 3.97}}}, "structure": {"cell": {"a": 7.994, "b": 4.933, "c": 8.388}, "sites": [["Ta", "4c", 0.194, 0, 0], ["Ta", "4c", 0.3153, 0, 0.3351], ["V", "2a", 0, 0, 0.4933], ["V", "2b", 0.5, 0, 0.8255], ["V", "4d", 0, 0.2456, 0.2486], ["Co", "4c", 0.2543, 0, 0.664], ["Co", "4e", 0.5, 0.2433, 0.0753]], "relaxed_in": "r²SCAN", "starting_structure": "a calculated one from the Materials Project"}, "ground_state": {"method": "r²SCAN", "program": "dft", "energy_above_hull_meV_per_atom": 29, "magnetic_order": "antiferromagnetic"}, "notes_on_the_results": {"notes": ["By Löwdin's projections, V1's d orbitals hold 4.05 electrons, and dxy + dx²−y² − (dxz + dyz)/2 − dz² is −0.14, with z along the axis of Vzz; V2's d orbitals hold 4.01 electrons, and dxy + dx²−y² − (dxz + dyz)/2 − dz² is +0.04, with z along the axis of Vzz; V3's d orbitals hold 4.03 electrons, and dxy + dx²−y² − (dxz + dyz)/2 − dz² is −0.17, with z along the axis of Vzz. These counts move charge from anions to cations, so they compare only between sites with like neighbours, and to about 0.03 electron. A positive imbalance makes Vzz more positive, but uneven p orbitals, which aren't counted, often outweigh it.", "At Ta1, Ta2, Co1 and Co2, a coarser mesh of k-points may change the gradient by up to a quarter, or by 0.04 × 10²¹ V/m² where it is small.", "The remaining notes are on the crystal's structure and ground state.", "Another structure of this formula, one from OQMD in space group Amm2 too but with its atoms arranged differently, lies 12 meV per atom below the crystal."]}, "run_times": {"this_property": ["r²SCAN single point with electric field gradients, 2 runs (24 atoms, spin-polarised): 10 min (300 k-points) and 12 min (576 k-points) on 16 vCPUs (Intel Xeon).", "r²SCAN single point (24 atoms, 300 k-points, spin-polarised): 9.8 min on 16 vCPUs (Intel Xeon).", "Together these used 8.4 vCPU-hours."]}}